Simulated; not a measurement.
{"material": "amorphous Sn₅₃Zn₃₁W₁₆ oxide", "family": "amorphous oxide semiconductors", "design": {"base": "Sn", "second": "W", "second_percent": 16, "third": "Zn", "third_percent": 31, "fourth": null, "fourth_percent": 0}, "nominal_atomic_percent": {"O": 64.91, "Sn": 18.6, "W": 5.61, "Zn": 10.88}, "method": "One cell of this glass, which learned potentials quenched from the melt and DFT then relaxed. One cell's values scatter about the glass's. Springs kept the hot anions from pairing. So fast a quench leaves more disorder than a real glass has, and the composition may really crystallise or unmix. VASP then calculated the cells in r²SCAN+rVV10 at one k-point, without spin. A cell counts as relaxed if no force is over 0.15 eV/Å. A learned potential proposes how the ions follow a strain or a field, and directions in which it slides are pinned. That can leave one cell's modulus a fifth too high. The moduli are Voigt's averages, an upper bound. Neighbours are counted within 1.32 times the cation's usual distance to its three nearest anions, and their means are over the cations. The mean bond length averages each kind of bond's median. The formation energy is from the elements' crystals and molecules, whose runs had their own cutoff and k-meshes, with no correction. The electrons' responses are plain r²SCAN's. ε∞ is from our DFT code, by perturbation theory on a 3×3×3 mesh, with the cells as VASP had relaxed them. The ions' part of κ is VASP's, with Born charges from a finite field at one k-point. The spectrum is VASP's, of independent electrons on a 3×3×3 mesh, with the empty bands raised by HSE06's shift. Tauc's line is fitted where α is 30,000 to 200,000 per cm, and no gap is given where it ends well below the cells' lowest transitions. The index is at 633 nm, from our DFT code's ε∞, with that spectrum's dispersion.", "check_against_measurements": {"summary": "Against measurements on dense films and bulk glasses of oxides and oxynitrides, this method's mean error, and its root-mean-square error in a change, were: density 1% low and 5% (45 cases); Young's modulus 18% low and 21% (29 cases); index 1% high and 3% (34 cases); dielectric constant κ 3% low and 37% (76 cases); Tauc gap 13% low and 23% (31 cases, and 1 with no value). Over amorphous materials of all sorts, they were 1% high and 2% for 50 bond lengths, and 1% high and 13% for 53 coordination numbers. No formation energy or thermal conductivity was compared. Those cases had ε∞ from VASP's finite field at one k-point, so the index and κ with our DFT code's ε∞ haven't been compared with measurements.", "properties": {"density": {"bar": "met", "least_change_taken_as_resolved": "12%"}, "Young's modulus": {"bar": "missed, with an error in a change of 21% (23% among films), against a bar of 11% and 64% for predicting no change", "least_change_taken_as_resolved": "26%"}, "refractive index": {"bar": "missed, with an error in a change of 4.1% among films, against a bar of 3.5% and 19% for predicting no change", "least_change_taken_as_resolved": "7%"}, "dielectric constant κ": {"bar": "missed, with an error in a change of 37% (45% among films), against a bar of 15% and 90% for predicting no change", "least_change_taken_as_resolved": "57%"}, "mean bond length": {"bar": "missed, with an error in a change of 2.7% among films, against a bar of 2% and 22% for predicting no change", "least_change_taken_as_resolved": "4%"}, "mean coordination number": {"bar": "missed, with an error in a change of 13% (15% among films), against a bar of 10% and 69% for predicting no change", "least_change_taken_as_resolved": "17%"}}}, "atoms_in_the_cell": {"O": 67, "Sn": 19, "W": 6, "Zn": 11}, "density_g_per_cm3": 6.121, "youngs_modulus_gpa": 85.66, "mean_coordination": 5.333, "mean_bond_length_angstrom": 2.017, "formation_energy_ev_per_atom": -1.801, "static_dielectric_constant": 13.445, "refractive_index": 2.022, "tauc_gap_ev": 3.359, "bulk_modulus_gpa": 78.053, "shear_modulus_gpa": 32.519, "electronic_dielectric_constant": 3.916, "hse06_gap_between_levels_at_gamma_ev": 3.255, "failures": [], "structure_from_the_learned_potential": {"cubic_cell_side_angstrom": 11.201, "positions_angstrom": {"O": [[0.852, 8.45, 7.974], [3.18, 8.502, 1.364], [9.647, 3.057, 0.625], [5.607, 3.523, 9.715], [6.593, 8.154, 3.173], [9.307, 10.357, 0.654], [6.046, 4.638, 7.136], [6.922, 10.568, 1.694], [8.277, 7.082, 8.241], [5.683, 8.756, 7.603], [9.286, 8.99, 3.172], [3.269, 2.869, 11.171], [0.956, 0.1, 7.3], [10.503, 5.718, 9.208], [8.543, 6.339, 3.823], [4.167, 5.517, 11.18], [2.988, 10.426, 3.96], [7.87, 9.637, 5.519], [8.105, 7.926, 0.891], [10.081, 3.503, 4.15], [0.397, 0.897, 4.442], [8.793, 0.333, 3.876], [10.698, 6.987, 6.257], [8.635, 1.222, 9.687], [5.604, 9.172, 0.047], [1.812, 9.596, 10.57], [7.244, 2.308, 6.563], [2.758, 3.493, 8.644], [0.41, 9.633, 5.134], [9.733, 5.686, 0.831], [2.78, 6.738, 6.544], [5.852, 2.612, 4.497], [1.928, 6.409, 9.945], [5.717, 3.417, 1.485], [9.394, 9.333, 7.691], [3.599, 1.923, 2.83], [7.307, 11.016, 7.705], [0.076, 7.87, 1.308], [2.799, 9.546, 6.648], [10.584, 10.924, 9.572], [0.619, 0.789, 0.513], [4.644, 2.099, 7.333], [6.123, 5.152, 3.452], [7.157, 6.788, 5.913], [4.079, 4.157, 5.372], [0.001, 2.957, 6.633], [0.893, 4.698, 0.464], [7.684, 9.803, 9.78], [2.331, 1.903, 5.85], [9.561, 0.916, 7.043], [3.724, 11.187, 0.74], [5.724, 0.943, 9.54], [5.952, 11.02, 4.398], [0.629, 10.136, 2.284], [1.055, 2.927, 2.63], [7.042, 5.452, 11.193], [0.125, 2.738, 9.267], [2.566, 0.839, 9.013], [10.931, 5.838, 3.079], [8.352, 3.881, 8.974], [4.776, 7.026, 4.832], [3.35, 5.044, 2.935], [1.879, 7.506, 4.173], [10.503, 8.228, 10.196], [1.154, 4.82, 5.08], [3.87, 9.617, 9.356], [9.167, 4.622, 6.448]], "Sn": [[4.091, 2.021, 9.465], [10.219, 5.46, 4.955], [10.506, 10.569, 3.706], [2.0, 10.058, 8.569], [1.403, 2.068, 7.787], [10.413, 1.617, 10.635], [1.889, 11.091, 5.462], [7.522, 8.483, 7.028], [0.852, 2.852, 4.674], [4.618, 3.58, 3.221], [1.267, 8.03, 6.033], [2.922, 5.832, 4.7], [10.803, 4.104, 1.959], [0.207, 6.544, 10.944], [2.432, 4.562, 10.372], [0.067, 9.825, 0.325], [7.47, 10.004, 3.589], [9.57, 7.201, 2.266], [10.261, 7.538, 8.314]], "W": [[9.065, 11.074, 8.346], [5.476, 3.224, 6.241], [5.6, 4.474, 0.05], [3.818, 9.572, 0.096], [7.674, 9.565, 0.375], [6.493, 6.7, 4.222]], "Zn": [[4.226, 8.036, 6.655], [7.161, 2.279, 8.886], [7.77, 5.297, 7.674], [10.244, 4.041, 8.154], [9.154, 2.669, 5.884], [2.109, 8.97, 2.935], [2.209, 1.735, 1.411], [8.814, 4.636, 10.67], [5.745, 10.29, 8.901], [4.434, 0.384, 3.494], [7.064, 0.453, 5.833]]}}, "structure_relaxed_by_dft": {"cubic_cell_side_angstrom": 11.179, "positions_angstrom": {"O": [[0.854, 8.433, 7.97], [3.195, 8.464, 1.359], [9.638, 3.059, 0.63], [5.61, 3.499, 9.692], [6.569, 8.154, 3.162], [9.289, 10.359, 0.672], [6.006, 4.612, 7.146], [6.919, 10.578, 1.697], [8.267, 7.05, 8.242], [5.69, 8.745, 7.578], [9.274, 8.983, 3.183], [3.262, 2.868, 11.147], [0.946, 0.107, 7.283], [10.48, 5.694, 9.207], [8.517, 6.354, 3.823], [4.142, 5.516, 11.128], [2.966, 10.415, 3.932], [7.846, 9.617, 5.514], [8.1, 7.921, 0.891], [10.054, 3.499, 4.117], [0.394, 0.902, 4.44], [8.777, 0.359, 3.889], [10.671, 6.973, 6.253], [8.629, 1.203, 9.691], [5.622, 9.185, 0.028], [1.808, 9.572, 10.56], [7.215, 2.308, 6.532], [2.764, 3.488, 8.611], [0.402, 9.611, 5.133], [9.703, 5.685, 0.845], [2.769, 6.716, 6.547], [5.824, 2.589, 4.475], [1.912, 6.399, 9.899], [5.706, 3.423, 1.471], [9.392, 9.307, 7.652], [3.571, 1.926, 2.818], [7.293, 11.039, 7.706], [0.1, 7.859, 1.319], [2.801, 9.534, 6.634], [10.597, 10.895, 9.538], [0.634, 0.797, 0.503], [4.635, 2.053, 7.331], [6.112, 5.149, 3.429], [7.143, 6.745, 5.914], [4.056, 4.134, 5.358], [0.014, 2.959, 6.614], [0.902, 4.702, 0.486], [7.725, 9.777, 9.742], [2.351, 1.894, 5.836], [9.549, 0.934, 7.045], [3.7, 11.162, 0.742], [5.707, 0.908, 9.566], [5.907, 10.961, 4.395], [0.621, 10.134, 2.276], [1.062, 2.931, 2.626], [7.029, 5.465, 11.128], [0.154, 2.742, 9.265], [2.558, 0.831, 9.003], [10.909, 5.848, 3.087], [8.35, 3.853, 8.948], [4.773, 7.014, 4.84], [3.344, 5.052, 2.919], [1.872, 7.485, 4.164], [10.47, 8.211, 10.188], [1.15, 4.815, 5.071], [3.853, 9.574, 9.326], [9.135, 4.601, 6.424]], "Sn": [[4.088, 2.006, 9.455], [10.195, 5.448, 4.952], [10.486, 10.56, 3.704], [1.983, 10.04, 8.558], [1.413, 2.072, 7.768], [10.395, 1.621, 10.618], [1.892, 11.066, 5.451], [7.526, 8.432, 7.005], [0.868, 2.848, 4.664], [4.606, 3.575, 3.203], [1.269, 8.01, 6.029], [2.926, 5.818, 4.7], [10.776, 4.101, 1.971], [0.21, 6.533, 10.937], [2.409, 4.549, 10.335], [0.054, 9.814, 0.322], [7.456, 10.002, 3.584], [9.559, 7.206, 2.264], [10.248, 7.513, 8.308]], "W": [[9.056, 11.036, 8.334], [5.451, 3.199, 6.234], [5.585, 4.481, 0.031], [3.806, 9.545, 0.086], [7.643, 9.555, 0.364], [6.493, 6.692, 4.205]], "Zn": [[4.232, 8.015, 6.638], [7.153, 2.248, 8.885], [7.74, 5.266, 7.661], [10.225, 4.022, 8.129], [9.117, 2.643, 5.846], [2.09, 8.942, 2.914], [2.204, 1.716, 1.402], [8.81, 4.635, 10.635], [5.721, 10.268, 8.854], [4.424, 0.387, 3.458], [6.979, 0.448, 5.839]]}}, "run_times": ["r²SCAN response to a field in our DFT code, 4 runs (99 to 103 atoms): 28 to 36 s each on one H100."]}